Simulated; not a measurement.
{"formula": "SbOF", "space_group": "Pnma", "property": "band gap", "method": {"name": "HSE06, without phonons or spin–orbit coupling, but for the values that name the coupling", "program": "dft"}, "notes": ["HSE06's band edges were sought on its k-mesh, at points where the ground state's bands lie at or near their edges, and where its own levels pointed to a narrower gap. So a place that symmetry doesn't fix is usually taken from those bands, and is only rough.", "The change that spin–orbit coupling makes to the gap is from HSE06 made self-consistent with it.", "Coordinates of k are in the reciprocal axes of the conventional cell."], "structure": {"cell": {"a": 8.86, "b": 4.074, "c": 5.361}, "sites": [["Sb", "4c", 0.0718, 0.25, 0.2188], ["O", "4c", 0.4426, 0.25, 0.5891], ["F", "4c", 0.2666, 0.25, 0.0428]], "relaxed_in": "r²SCAN+rVV10", "starting_structure": "a measured one from the Crystallography Open Database"}, "values": {"band_gap_eV": 4.18, "gap_type": "indirect", "valence_top_at": "Γ", "conduction_bottom_at": "near k = (0, 0.45, 0)", "least_direct_gap_eV": 4.54, "least_direct_gap_at": "near k = (0.29, 0, 0)", "band_gap_with_spin_orbit_eV": 4.16, "least_direct_gap_with_spin_orbit_eV": 4.52}, "ground_state": {"method": "r²SCAN+rVV10", "program": "dft", "energy_above_hull_meV_per_atom": 0, "band_gap_eV": 3.53, "band_gap_with_spin_orbit_eV": 3.5, "magnetic_order": "none"}, "notes_on_the_results": {"on_the_method": {"known_error": "In our tests on crystals other than halides to which it gave 4 to 6 eV, HSE06 missed 14 measured band gaps by 0.4 eV on average, nearly always too narrow, and 28 edges of absorption by as much, either way."}}, "run_times": {"this_property": ["HSE06 single point with band energies, 2 runs (12 atoms): 19 s (32 k-points, bands at 3 k-points) and 25 s (16 k-points, bands at 2 k-points) on 16 vCPUs.", "HSE06+SOC single point with band energies (12 atoms, 16 k-points, bands at 2 k-points): 85 s on 16 vCPUs (AMD EPYC).", "Together these used 34 vCPU-minutes."]}}